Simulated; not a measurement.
{"formula": "Sc11Pd4Ga9", "space_group": "Cmmm", "property": "Bader charges", "method": {"name": "r²SCAN, with Bader's analysis of the density", "program": "our DFT code", "known_error": "In our tests on over 100 crystals, our DFT code's and VASP's mean charges of an element differed by 0.01 e in the median, and by about 0.3 e at most, in perchlorates, where our DFT code's match a calculation with all the electrons."}, "notes": ["Sites are numbered by element in the order of the structure's list, and are given only where an element's atoms differ by 0.05 e or more.", "A Bader charge is not an oxidation state: in a salt it's usually smaller, and in an alloy it also counts how the atoms share the space.", "Our own script averages the atoms' charges, and gives any maximum of the density on a bond between two like atoms of a non-metal or metalloid to those atoms.", "Electrons between the atoms, as in an electride, count as an atom's unless the density has a maximum there."], "caution": "The crystal's structure or ground state is in some doubt; see the notes after the results.", "values": {"mean_charges_e": {"Sc": 1.47, "Pd": -1.55, "Ga": -1.1}, "charges_of_unlike_sites_e": {"Sc1": 1.4, "Sc2": 1.57, "Sc3": 1.36, "Sc4": 1.57, "Sc5": 1.43, "Ga1": -0.56, "Ga2": -1.19, "Ga3": -1.15}, "mean_basin_volumes_Å3": {"Sc": 11.8, "Pd": 23.0, "Ga": 24.4}}, "structure": {"cell": {"a": 13.295, "b": 20.041, "c": 3.313}, "sites": [["Sc", "2a", 0, 0, 0], ["Sc", "4g", 0.2974, 0, 0], ["Sc", "4i", 0, 0.1613, 0], ["Sc", "4i", 0, 0.367, 0], ["Sc", "8p", 0.2347, 0.1744, 0], ["Pd", "8q", 0.1549, 0.3984, 0.5], ["Ga", "2c", 0.5, 0, 0.5], ["Ga", "8q", 0.1042, 0.2631, 0.5], ["Ga", "8q", 0.1412, 0.072, 0.5]], "relaxed_in": "r²SCAN", "starting_structure": "a calculated one from the Alexandria database"}, "ground_state": {"method": "r²SCAN", "program": "our DFT code", "energy_above_hull_meV_per_atom": 7, "magnetic_order": "ferromagnetic", "kind_of_order_is_decided_in_this_method": false}, "notes_on_the_results": {"notes": ["The remaining notes are on the crystal's structure and ground state.", "The magnetic order is undecided, since the lowest states are too close to rank with confidence. DFT often gives a metal weak moments that the real one lacks, so this one's may not be real."]}, "run_times": {"this_property": ["Our DFT code, r²SCAN single point with Bader charges (24 atoms, 216 k-points, spin-polarised): 1.7 min on 16 vCPUs (AMD EPYC)."]}}